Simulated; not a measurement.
{"formula": "AcMn3Cr4O12", "space_group": "Im-3", "property": "band gap and magnetic moments under pressure", "method": {"name": "r²SCAN+U (U = 1.7 eV on Mn and 1 eV on Cr), from cells of slightly less and more volume with the shape and atoms relaxed, at 0 K", "program": "dft", "known_error": "In our tests of r²SCAN on nine mostly stiff crystals without moments, the gap's dE/d ln V was on average 1.0 eV from the measured one and its dE/dP 7 meV per GPa, though a soft crystal's error per GPa can be many times that, and those tests say nothing of a magnet's slopes."}, "notes": ["The slopes leave out spin–orbit coupling, which can change them.", "The remaining notes are on the crystal's structure and ground state.", "In our tests on oxides, the gap in r²SCAN with a U missed measured ones by 0.5 eV on average, and was about as often too wide as too narrow.", "r²SCAN+U can choose the wrong magnetic order, or give one to a crystal that really has none."], "structure": {"cell": {"a": 7.448}, "sites": [["Mn", "6b", 0, 0.5, 0.5], ["Cr", "8c", 0.25, 0.25, 0.25], ["Ac", "2a", 0, 0, 0], ["O", "24g", 0, 0.1787, 0.3122]], "relaxed_in": "r²SCAN+U (U = 1.7 eV on Mn and 1 eV on Cr)", "starting_structure": "a calculated one from the Alexandria database"}, "values": {"gap_slope_with_pressure_meV_per_GPa": 7.6, "gap_slope_with_log_volume_eV": -1.63, "least_direct_gap_slope_with_log_volume_eV": -1.63, "log_moment_slope_with_log_volume": 0.28, "hydrostatic_bulk_modulus_GPa": 213}, "ground_state": {"method": "r²SCAN+U", "program": "dft", "energy_above_hull_meV_per_atom": 0, "band_gap_eV": 1.92, "band_gap_with_spin_orbit_eV": 1.9, "magnetic_order": "antiferromagnetic"}, "notes_on_the_results": {"notes": ["With 2% less and more volume (steps of 0.02 in ln V), and the shape and atoms relaxed, in the same magnetic order, the pressure changes by +4.45 and −4.08 GPa, which is a bulk modulus of 213 GPa.", "The r²SCAN+U gap changes by +33 meV when squeezed and by −33 meV when stretched, so dE/d ln V is −1.63 eV and dE/dP is 7.6 meV per GPa.", "The gap stays direct, so the least direct gap has nearly the same slope.", "The integral of the spin density's size, which is 1.22 μB per atom, changes by −0.55% when squeezed and by +0.55% when stretched, so d ln m/d ln V is 0.28."]}, "run_times": {"this_property": ["r²SCAN+U relaxation in a fixed cell, 3 runs (40 atoms, 5×5×5 k-mesh, spin-polarised): from 3.0 min (3 steps) to 5.3 min (5 steps) on 16 vCPUs (Intel Xeon), summing to 13 min.", "r²SCAN+U single point with band energies, 3 runs (40 atoms, 5×5×5 k-mesh, bands at 18 k-points, spin-polarised): 93 s to 1.9 min each on 16 vCPUs (Intel Xeon), summing to 5.2 min.", "Together these used 5.0 vCPU-hours."]}}